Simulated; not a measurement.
{"series": "Ions by the loss of X from Si(OPh)X3, in the gas", "what_changes": "the ligand X", "about": "These values are gathered from the members' own records, and the series may have further members that aren't given here. A pair of members is compared in the methods that have both. The methods disagree on it if two put it in opposite orders, each by more than any stated margin, and it's otherwise too close to tell if one is within that margin. Signs are counted likewise. A percentage is null where the mean size is within the margin. Agreement between methods doesn't show that they're right.", "quantities": [{"quantity": "the threshold at 0 K of dissociative attachment, with the electron on what is lost, in eV", "methods_and_checks": ["A threshold is the least energy that an electron has to bring for the parts at rest, with no barrier or resonance calculated, and a negative one means that the step gives out energy. Single points in PySCF, in a triple-zeta basis with diffuse functions (quadruple zeta for CCSD(T)), on ωB97X-D3(BJ) structures, with a shared spin–orbit shift and, unless the value is vertical, zero-point energy. A member may never have been made. Each ion has the lowest form that any start reached. Other isomers weren't searched for, and may lie lower. Thresholds of attachment aren't checked against measurements."], "members": [{"member": "e⁻ + SiH3(OPh) → SiH2(OPh) + H⁻ (X = H)", "ωB97M-V": 3.19, "PBE0-D3(BJ)": 3.14, "r²SCAN-D4": 3.05, "B2GP-PLYP-D3(BJ)": 3.34, "CCSD(T)": 3.23}, {"member": "e⁻ + SiMe3(OPh) → SiMe2(OPh) + CH3⁻ (X = Me)", "ωB97M-V": 4.03, "PBE0-D3(BJ)": 3.9, "r²SCAN-D4": 3.79, "B2GP-PLYP-D3(BJ)": 3.95}, {"member": "e⁻ + SiF3(OPh) → SiF2(OPh) + F⁻ (X = F)", "ωB97M-V": 3.7, "PBE0-D3(BJ)": 3.52, "r²SCAN-D4": 3.56, "B2GP-PLYP-D3(BJ)": 3.59}, {"member": "e⁻ + SiCl3(OPh) → SiCl2(OPh) + Cl⁻ (X = Cl)", "ωB97M-V": 1.31, "PBE0-D3(BJ)": 1.17, "r²SCAN-D4": 1.1, "B2GP-PLYP-D3(BJ)": 1.24}, {"member": "e⁻ + Si(OMe)3(OPh) → Si(OMe)2(OPh) + OCH3⁻ (X = OMe, methoxo)", "ωB97M-V": 3.9, "PBE0-D3(BJ)": 3.65, "r²SCAN-D4": 3.58, "B2GP-PLYP-D3(BJ)": 3.82}], "agreement": {"margin": 0.05, "all methods": {"on_each_member's_sign": {"agree": 5, "disagree": 0}, "on_each_pair's_order": {"agree": 9, "disagree": 0, "too_close_to_tell": 1}}, "PBE0-D3(BJ) against ωB97M-V": {"on_each_member's_sign": {"agree": 5, "disagree": 0}, "on_each_pair's_order": {"agree": 10, "disagree": 0}, "mean_difference": -0.15, "mean_absolute_difference_as_percent_of_the_mean_size": 4.6, "mean_absolute_difference_in_changes_between_members_as_percent_of_their_mean_size": 7.3}, "r²SCAN-D4 against ωB97M-V": {"on_each_member's_sign": {"agree": 5, "disagree": 0}, "on_each_pair's_order": {"agree": 9, "disagree": 0, "too_close_to_tell": 1}, "mean_difference": -0.21, "mean_absolute_difference_as_percent_of_the_mean_size": 6.5, "mean_absolute_difference_in_changes_between_members_as_percent_of_their_mean_size": 7.5}, "B2GP-PLYP-D3(BJ) against ωB97M-V": {"on_each_member's_sign": {"agree": 5, "disagree": 0}, "on_each_pair's_order": {"agree": 10, "disagree": 0}, "mean_difference": -0.038, "mean_absolute_difference_as_percent_of_the_mean_size": 3.0, "mean_absolute_difference_in_changes_between_members_as_percent_of_their_mean_size": 8.6}}}, {"quantity": "the threshold at 0 K of dissociative ionisation, in eV", "methods_and_checks": ["A threshold is the least energy that an electron has to bring for the parts at rest, with no barrier or resonance calculated, and a negative one means that the step gives out energy. Single points in PySCF, in a triple-zeta basis with diffuse functions (quadruple zeta for CCSD(T)), on ωB97X-D3(BJ) structures, with a shared spin–orbit shift and, unless the value is vertical, zero-point energy. A member may never have been made. Each ion has the lowest form that any start reached. Other isomers weren't searched for, and may lie lower. The check that follows covers only the members that are marked as within it. On 16 measured thresholds of dissociative ionisation (of halomethanes, three hydrides and three carbonyls), ωB97M-V is off by a mean of 0.25 eV (2.1%), which passes the limit of 3% that was set beforehand, as do its trends."], "members": [{"member": "e⁻ + SiH3(OPh) → SiH2(OPh)⁺ + H + 2 e⁻ (X = H)", "ωB97M-V": 10.88, "PBE0-D3(BJ)": 10.84, "r²SCAN-D4": 10.88, "B2GP-PLYP-D3(BJ)": 10.81, "CCSD(T)": 10.97}, {"member": "e⁻ + SiMe3(OPh) → SiMe2(OPh)⁺ + CH3 + 2 e⁻ (X = Me)", "ωB97M-V": 9.98, "PBE0-D3(BJ)": 9.94, "r²SCAN-D4": 9.81, "B2GP-PLYP-D3(BJ)": 9.9}, {"member": "e⁻ + SiF3(OPh) → SiF2(OPh)⁺ + F + 2 e⁻ (X = F)", "ωB97M-V": 14.79, "PBE0-D3(BJ)": 14.7, "r²SCAN-D4": 14.82, "B2GP-PLYP-D3(BJ)": 14.77}, {"member": "e⁻ + SiCl3(OPh) → SiCl2(OPh)⁺ + Cl + 2 e⁻ (X = Cl)", "ωB97M-V": 12.03, "PBE0-D3(BJ)": 12.02, "r²SCAN-D4": 12.03, "B2GP-PLYP-D3(BJ)": 11.95}, {"member": "e⁻ + Si(OMe)3(OPh) → Si(OMe)2(OPh)⁺ + OCH3 + 2 e⁻ (X = OMe, methoxo)", "ωB97M-V": 11.4, "PBE0-D3(BJ)": 11.29, "r²SCAN-D4": 11.27, "B2GP-PLYP-D3(BJ)": 11.4}], "agreement": {"margin": 0.05, "all methods": {"on_each_member's_sign": {"agree": 5, "disagree": 0}, "on_each_pair's_order": {"agree": 10, "disagree": 0}}, "PBE0-D3(BJ) against ωB97M-V": {"on_each_member's_sign": {"agree": 5, "disagree": 0}, "on_each_pair's_order": {"agree": 10, "disagree": 0}, "mean_difference": -0.058, "mean_absolute_difference_as_percent_of_the_mean_size": 0.5, "mean_absolute_difference_in_changes_between_members_as_percent_of_their_mean_size": 2.3}, "r²SCAN-D4 against ωB97M-V": {"on_each_member's_sign": {"agree": 5, "disagree": 0}, "on_each_pair's_order": {"agree": 10, "disagree": 0}, "mean_difference": -0.054, "mean_absolute_difference_as_percent_of_the_mean_size": 0.6, "mean_absolute_difference_in_changes_between_members_as_percent_of_their_mean_size": 4.9}, "B2GP-PLYP-D3(BJ) against ωB97M-V": {"on_each_member's_sign": {"agree": 5, "disagree": 0}, "on_each_pair's_order": {"agree": 10, "disagree": 0}, "mean_difference": -0.05, "mean_absolute_difference_as_percent_of_the_mean_size": 0.4, "mean_absolute_difference_in_changes_between_members_as_percent_of_their_mean_size": 2.0}}}, {"quantity": "the threshold at 0 K of dissociative attachment, with the electron on what remains, in eV", "methods_and_checks": ["A threshold is the least energy that an electron has to bring for the parts at rest, with no barrier or resonance calculated, and a negative one means that the step gives out energy. Single points in PySCF, in a triple-zeta basis with diffuse functions (quadruple zeta for CCSD(T)), on ωB97X-D3(BJ) structures, with a shared spin–orbit shift and, unless the value is vertical, zero-point energy. A member may never have been made. Each ion has the lowest form that any start reached. Other isomers weren't searched for, and may lie lower. Thresholds of attachment aren't checked against measurements."], "members": [{"member": "e⁻ + SiH3(OPh) → SiH2(OPh)⁻ + H (X = H)", "ωB97M-V": 2.16, "PBE0-D3(BJ)": 2.09, "r²SCAN-D4": 2.15, "B2GP-PLYP-D3(BJ)": 2.25, "CCSD(T)": 2.22}, {"member": "e⁻ + SiMe3(OPh) → SiMe2(OPh)⁻ + CH3 (X = Me)", "ωB97M-V": 2.65, "PBE0-D3(BJ)": 2.59, "r²SCAN-D4": 2.45, "B2GP-PLYP-D3(BJ)": 2.63}, {"member": "e⁻ + SiF3(OPh) → SiF2(OPh)⁻ + F (X = F)", "ωB97M-V": 4.48, "PBE0-D3(BJ)": 4.43, "r²SCAN-D4": 4.64, "B2GP-PLYP-D3(BJ)": 4.61}, {"member": "e⁻ + SiCl3(OPh) → SiCl2(OPh)⁻ + Cl (X = Cl)", "ωB97M-V": 1.98, "PBE0-D3(BJ)": 2.01, "r²SCAN-D4": 2.1, "B2GP-PLYP-D3(BJ)": 2.02}, {"member": "e⁻ + Si(OMe)3(OPh) → Si(OMe)2(OPh)⁻ + OCH3 (X = OMe, methoxo)", "ωB97M-V": 3.4, "PBE0-D3(BJ)": 3.28, "r²SCAN-D4": 3.29, "B2GP-PLYP-D3(BJ)": 3.57}], "agreement": {"margin": 0.05, "all methods": {"on_each_member's_sign": {"agree": 5, "disagree": 0}, "on_each_pair's_order": {"agree": 9, "disagree": 0, "too_close_to_tell": 1}}, "PBE0-D3(BJ) against ωB97M-V": {"on_each_member's_sign": {"agree": 5, "disagree": 0}, "on_each_pair's_order": {"agree": 10, "disagree": 0}, "mean_difference": -0.054, "mean_absolute_difference_as_percent_of_the_mean_size": 2.2, "mean_absolute_difference_in_changes_between_members_as_percent_of_their_mean_size": 5.1}, "r²SCAN-D4 against ωB97M-V": {"on_each_member's_sign": {"agree": 5, "disagree": 0}, "on_each_pair's_order": {"agree": 9, "disagree": 0, "too_close_to_tell": 1}, "mean_difference": -0.008, "mean_absolute_difference_as_percent_of_the_mean_size": 4.1, "mean_absolute_difference_in_changes_between_members_as_percent_of_their_mean_size": 15.2}, "B2GP-PLYP-D3(BJ) against ωB97M-V": {"on_each_member's_sign": {"agree": 5, "disagree": 0}, "on_each_pair's_order": {"agree": 10, "disagree": 0}, "mean_difference": 0.082, "mean_absolute_difference_as_percent_of_the_mean_size": 3.1, "mean_absolute_difference_in_changes_between_members_as_percent_of_their_mean_size": 7.5}}}]}